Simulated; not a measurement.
{"material": "amorphous SiO₂/largely crystalline HfO₂ with an oxide layer of 75% Zr and 25% Ga", "family": "dipole layers between amorphous silica and largely crystalline hafnia", "design": {"dopant": "Ga", "codopant": "Zr", "share": 75}, "added_cations_1e14_per_cm2": {"Ga": 1.81, "Zr": 5.44}, "method": "Learned potentials made this structure. NEP89 quenched the two films, and PET-MAD relaxed them, and then, with every mass set to 25 u, melted the middle of the stack at 5000 K, held it at 3200 K for 4.5 ps, cooled it to 1400 K in 9 ps and then to 100 K, and relaxed it. r²SCAN at 500 eV (PAW, Γ point, dipole correction) then relaxed it for up to 12 steps, towards 0.12 eV/Å. Atoms tagged 0 stayed where the potentials put them, and those tagged 2 moved as one body. The undoped stacks' and crystalline oxides' values were calculated beforehand in the DFT code, with the same PAW files. A threshold shift is the vacuum step of a blank, which is the same stack with a layer of HfO₂, less this stack's.", "check_against_measurements": "This method missed its check: for six elements, differences between mean shifts were 0.32 V off, where 0.25 was allowed and predicting no change gives 0.44. That supports a large change's direction, and not its size. The other quantities are unchecked. No measured shift was compared for Ga. No measured shift was compared for Zr.", "limits": "There is no silicon channel, gate metal or fixed charge, and the layer was put at the interface by hand. The potentials have no explicit long-range electrostatics. PET-MAD's energies favour large dipoles more than r²SCAN's do, so it probably exaggerates differences between layers. The slab's free faces can set its gap. The melt's height is fixed by an assumed volume for each oxide, which the added thickness mostly repeats.", "note": "This is one small glass. Its step scatters from glass to glass by 0.6 to 1.2 V, depending on the layer, so only the mean of many is a prediction. A state's shares are as the DFT code divides it among the atoms, and another division would give other shares.", "zero_of_the_shifts": "The blank only adds HfO₂ to HfO₂, which should shift nothing, yet its vacuum step lies 0.26 ± 0.05 V from that of the stack with no layer, for an unknown cause. So the zero of these shifts is unsure by about that much, and those from the blank were mostly more negative than the measured ones. This layer's mean shift is negative from the blank and positive from the stack with no layer, so the calculation doesn't show which way it moves a threshold.", "threshold_shift_of_all_cells_V": {"mean": -0.152, "standard_error": 0.068, "cells": 128, "mean_from_the_stack_with_no_layer": 0.113}, "r2SCAN": {"vacuum_step_hafnia_less_silica_eV": -0.697, "slab_gap_eV": 3.621, "highest_filled_state_shares": {"Si": 0.0, "O": 0.95, "Hf": 0.05, "Zr": 0.0, "Ga": 0.0}, "lowest_empty_state_shares": {"Si": 0.01, "O": 0.3, "Hf": 0.02, "Zr": 0.67, "Ga": 0.0}, "threshold_shift_V": -0.155, "largest_force_left_eV_per_angstrom": 0.079, "dopants": {"Ga": {"effective_coordination_number": 4.53, "oxygen_bond_angstrom": 1.905, "share_of_its_oxygens_on_Si": 0.1, "share_of_its_oxygens_on_Hf": 0.4}, "Zr": {"effective_coordination_number": 4.61, "oxygen_bond_angstrom": 2.053, "share_of_its_oxygens_on_Si": 0.39, "share_of_its_oxygens_on_Hf": 0.35}}, "Si_O_Si_bridges": 42, "oxygens_on_one_Si": 12, "O_O_bonds": 0}, "structure_from_the_learned_potentials": {"cell_angstrom": [10.5, 10.5, 29.0], "elements": "Si O Si O O O O O O Si O O O O Si Si O Si O Si O O O O Si O Si Si O O Si O O Si Si Si O O O Si O Si O O O Si Si Si Si O O O O O O O O O O O Si Si O O Si O O Si O O O O O O O Hf Hf O O Hf O O O Hf O O Hf O Hf O O Hf O Hf O O Hf Hf O O Hf O O Hf O O O O Hf Hf Hf O O O O O Hf O Hf O O O O O O O O Hf Hf O O O Hf Hf Hf O O O O O O Hf Hf O Zr Zr O O O O O O O Ga O O Zr Ga O Zr O Zr O O O O Zr", "tags": "00010100001101010001111001111001111101100101001000011001000111011110001111212111112121212121211111221211212122221112212222211211122122121222122211111111111111111111111", "positions_angstrom": [[9.522, 5.212, 6.444], [1.116, 10.161, 7.654], [8.882, 2.516, 6.437], [2.348, 9.568, 11.574], [2.77, 6.05, 5.611], [7.45, 6.012, 11.958], [8.828, 3.955, 5.66], [6.67, 3.954, 9.01], [2.35, 8.626, 5.729], [1.227, 9.735, 6.065], [2.355, 6.881, 11.88], [10.058, 5.581, 12.307], [7.623, 1.512, 6.17], [3.999, 8.104, 10.164], [9.323, 7.994, 6.384], [3.441, 4.414, 9.162], [2.025, 3.406, 5.349], [4.542, 7.228, 8.894], [2.175, 1.933, 7.4], [3.201, 0.329, 10.995], [8.918, 1.458, 10.647], [0.851, 1.808, 9.604], [2.764, 1.857, 11.468], [5.944, 7.46, 8.076], [6.15, 8.318, 6.696], [4.699, 0.092, 11.467], [3.02, 7.59, 16.943], [10.18, 8.065, 9.464], [2.942, 0.328, 9.389], [8.635, 5.38, 7.811], [1.447, 2.0, 5.942], [7.154, 10.161, 10.701], [6.189, 2.129, 10.941], [6.211, 0.631, 11.627], [8.897, 5.783, 11.228], [1.584, 2.741, 10.724], [1.71, 0.561, 5.222], [4.276, 3.076, 9.437], [4.32, 4.862, 12.166], [3.375, 7.465, 6.18], [9.518, 6.581, 5.601], [9.539, 1.998, 12.078], [7.717, 8.217, 6.276], [4.37, 5.705, 9.451], [3.365, 7.484, 7.805], [2.111, 4.739, 6.325], [2.485, 8.114, 10.838], [8.258, 4.146, 8.787], [6.875, 0.624, 7.336], [3.033, 4.495, 7.621], [9.944, 7.774, 7.89], [8.874, 3.116, 13.032], [0.45, 2.919, 11.847], [5.924, 9.937, 6.788], [8.842, 2.826, 8.035], [9.731, 9.563, 9.918], [4.935, 7.755, 5.724], [0.576, 4.932, 6.824], [10.242, 9.147, 5.695], [1.262, 7.914, 9.8], [8.479, 0.069, 9.834], [5.815, 2.662, 9.452], [5.98, 1.523, 8.328], [9.253, 7.061, 10.304], [3.189, 5.898, 12.826], [8.883, 4.464, 10.24], [6.664, 8.64, 14.745], [1.67, 0.915, 8.552], [10.326, 1.927, 6.065], [8.086, 10.448, 8.181], [2.133, 4.151, 10.137], [2.258, 4.714, 13.56], [4.949, 1.04, 20.061], [10.047, 8.875, 14.899], [1.423, 4.602, 23.774], [1.2, 10.327, 18.119], [8.428, 6.047, 22.244], [4.62, 3.538, 19.635], [8.647, 1.002, 20.067], [10.438, 7.356, 16.114], [7.251, 6.896, 17.737], [10.032, 1.34, 17.907], [6.671, 2.211, 21.768], [10.065, 2.455, 19.708], [1.416, 2.158, 23.711], [6.399, 5.978, 15.352], [3.172, 3.454, 23.35], [1.707, 6.186, 20.053], [6.673, 3.461, 23.354], [1.38, 3.555, 19.965], [4.926, 9.852, 23.77], [3.083, 2.352, 19.605], [10.17, 7.454, 21.753], [3.362, 7.34, 19.71], [6.751, 1.369, 18.239], [2.418, 8.614, 18.166], [8.398, 10.41, 18.261], [5.186, 10.485, 18.252], [6.676, 10.181, 21.957], [8.429, 9.859, 23.768], [6.44, 2.768, 19.674], [3.176, 4.925, 21.958], [1.514, 0.398, 16.213], [6.692, 7.577, 19.648], [10.172, 10.18, 21.947], [8.117, 3.566, 16.105], [3.171, 2.204, 21.763], [10.322, 6.266, 17.868], [4.926, 0.796, 22.248], [10.176, 8.708, 23.336], [1.424, 0.792, 22.236], [10.164, 2.208, 21.757], [6.595, 4.283, 18.098], [6.76, 9.561, 17.17], [10.078, 9.228, 17.699], [8.424, 2.166, 23.72], [4.926, 6.043, 22.247], [3.064, 6.21, 17.859], [3.177, 8.706, 23.341], [6.686, 7.459, 21.762], [3.179, 7.452, 21.758], [3.178, 10.177, 21.95], [4.92, 4.604, 23.778], [2.44, 3.188, 17.695], [4.977, 6.321, 20.132], [1.425, 7.411, 23.706], [1.295, 0.889, 19.923], [1.41, 4.944, 18.466], [8.473, 5.215, 18.426], [8.435, 7.415, 23.719], [6.675, 4.932, 21.965], [8.545, 0.663, 15.761], [8.424, 0.8, 22.242], [1.425, 6.038, 22.24], [3.132, 1.799, 16.26], [4.919, 2.161, 23.724], [8.368, 3.615, 19.797], [4.931, 7.412, 23.717], [8.425, 4.609, 23.775], [10.174, 4.926, 21.954], [8.206, 6.22, 20.076], [6.681, 8.709, 23.346], [10.171, 3.455, 23.346], [1.427, 9.852, 23.761], [10.452, 4.307, 13.754], [3.948, 3.305, 13.676], [4.922, 8.752, 19.298], [7.771, 9.161, 19.592], [1.875, 7.446, 15.841], [3.014, 1.727, 14.247], [10.132, 3.852, 18.025], [3.255, 0.773, 18.136], [4.258, 3.486, 15.699], [9.637, 2.693, 16.566], [6.55, 0.692, 13.202], [9.997, 0.698, 12.938], [6.01, 5.76, 13.294], [6.292, 7.688, 16.295], [5.962, 3.853, 13.904], [6.664, 0.018, 15.134], [4.954, 0.762, 16.186], [10.332, 0.299, 14.838], [0.242, 2.595, 15.132], [10.071, 5.704, 15.111], [4.239, 6.706, 13.75], [4.482, 8.082, 16.571], [6.258, 4.133, 16.1]]}, "structure_after_r2SCAN": {"cell_angstrom": [10.5, 10.5, 29.0], "elements": "Si O Si O O O O O O Si O O O O Si Si O Si O Si O O O O Si O Si Si O O Si O O Si Si Si O O O Si O Si O O O Si Si Si Si O O O O O O O O O O O Si Si O O Si O O Si O O O O O O O Hf Hf O O Hf O O O Hf O O Hf O Hf O O Hf O Hf O O Hf Hf O O Hf O O Hf O O O O Hf Hf Hf O O O O O Hf O Hf O O O O O O O O Hf Hf O O O Hf Hf Hf O O O O O O Hf Hf O Zr Zr O O O O O O O Ga O O Zr Ga O Zr O Zr O O O O Zr", "tags": "00010100001101010001111001111001111101100101001000011001000111011110001111212111112121212121211111221211212122221112212222211211122122121222122211111111111111111111111", "positions_angstrom": [[9.522, 5.212, 6.444], [1.116, 10.161, 7.654], [8.882, 2.516, 6.437], [2.335, 9.538, 11.589], [2.77, 6.05, 5.611], [7.428, 5.925, 11.858], [8.828, 3.955, 5.66], [6.67, 3.954, 9.01], [2.35, 8.626, 5.729], [1.227, 9.735, 6.065], [2.322, 6.822, 11.862], [10.039, 5.476, 12.321], [7.623, 1.512, 6.17], [3.989, 8.088, 10.171], [9.323, 7.994, 6.384], [3.44, 4.412, 9.162], [2.025, 3.406, 5.349], [4.542, 7.228, 8.894], [2.175, 1.933, 7.4], [3.172, 0.309, 11.003], [8.868, 1.429, 10.557], [0.827, 1.798, 9.58], [2.752, 1.867, 11.435], [5.944, 7.46, 8.076], [6.15, 8.318, 6.696], [4.674, 0.077, 11.453], [3.042, 7.218, 16.686], [10.184, 8.034, 9.47], [2.924, 0.315, 9.398], [8.635, 5.38, 7.811], [1.447, 2.0, 5.942], [7.117, 10.093, 10.624], [6.18, 2.083, 10.92], [6.206, 0.568, 11.563], [8.916, 5.725, 11.221], [1.553, 2.739, 10.691], [1.71, 0.561, 5.222], [4.277, 3.074, 9.428], [4.22, 4.753, 12.036], [3.375, 7.465, 6.18], [9.518, 6.581, 5.601], [9.517, 1.886, 11.995], [7.717, 8.217, 6.276], [4.374, 5.702, 9.434], [3.365, 7.484, 7.805], [2.111, 4.739, 6.325], [2.475, 8.077, 10.85], [8.258, 4.146, 8.787], [6.875, 0.624, 7.336], [3.033, 4.495, 7.621], [9.944, 7.774, 7.89], [8.817, 2.954, 12.965], [0.41, 2.849, 11.803], [5.924, 9.937, 6.788], [8.842, 2.826, 8.035], [9.716, 9.523, 9.92], [4.935, 7.755, 5.724], [0.576, 4.932, 6.824], [10.242, 9.147, 5.695], [1.271, 7.909, 9.786], [8.464, 0.017, 9.805], [5.816, 2.66, 9.449], [5.98, 1.523, 8.328], [9.292, 7.012, 10.314], [3.119, 5.767, 12.775], [8.924, 4.42, 10.217], [6.69, 8.288, 14.483], [1.67, 0.915, 8.552], [10.326, 1.927, 6.065], [8.086, 10.448, 8.181], [2.108, 4.142, 10.106], [2.209, 4.551, 13.485], [4.984, 0.568, 19.786], [10.071, 8.575, 14.668], [1.468, 4.107, 23.495], [1.268, 9.932, 17.862], [8.473, 5.552, 21.965], [4.658, 3.077, 19.418], [8.7, 0.549, 19.809], [10.444, 7.116, 16.003], [7.323, 6.475, 17.463], [10.094, 0.9, 17.676], [6.716, 1.716, 21.489], [10.112, 2.035, 19.452], [1.461, 1.664, 23.432], [6.356, 5.647, 15.169], [3.217, 2.959, 23.071], [1.791, 5.711, 19.781], [6.718, 2.966, 23.075], [1.416, 3.104, 19.698], [4.971, 9.358, 23.491], [3.117, 1.915, 19.35], [10.215, 6.959, 21.474], [3.429, 6.885, 19.443], [6.802, 0.902, 18.001], [2.446, 8.204, 17.942], [8.446, 9.971, 18.063], [5.207, 10.028, 18.01], [6.721, 9.686, 21.678], [8.474, 9.364, 23.489], [6.482, 2.322, 19.414], [3.221, 4.43, 21.679], [1.56, 0.027, 15.948], [6.753, 7.1, 19.391], [10.218, 9.685, 21.668], [8.143, 3.249, 15.902], [3.216, 1.709, 21.483], [10.395, 5.858, 17.667], [4.971, 0.301, 21.969], [10.221, 8.213, 23.057], [1.469, 0.298, 21.956], [10.21, 1.713, 21.478], [6.576, 3.858, 17.844], [6.825, 9.138, 16.922], [10.139, 8.79, 17.446], [8.469, 1.671, 23.441], [4.971, 5.548, 21.968], [3.093, 5.804, 17.542], [3.222, 8.211, 23.061], [6.731, 6.964, 21.483], [3.225, 6.958, 21.479], [3.223, 9.682, 21.671], [4.965, 4.11, 23.499], [2.493, 2.764, 17.44], [5.023, 5.849, 19.844], [1.47, 6.916, 23.427], [1.356, 0.426, 19.666], [1.451, 4.521, 18.19], [8.515, 4.763, 18.118], [8.481, 6.92, 23.44], [6.72, 4.437, 21.686], [8.628, 0.366, 15.549], [8.469, 0.305, 21.963], [1.47, 5.544, 21.961], [3.201, 1.409, 16.003], [4.964, 1.666, 23.445], [8.4, 3.152, 19.491], [4.976, 6.917, 23.438], [8.47, 4.114, 23.496], [10.22, 4.431, 21.675], [8.244, 5.727, 19.792], [6.726, 8.214, 23.067], [10.216, 2.96, 23.067], [1.472, 9.358, 23.482], [10.389, 4.111, 13.72], [3.88, 3.091, 13.47], [4.997, 8.297, 19.052], [7.857, 8.672, 19.344], [1.872, 7.139, 15.599], [3.053, 1.422, 14.006], [10.175, 3.415, 17.756], [3.294, 0.339, 17.864], [4.269, 3.141, 15.492], [9.595, 2.23, 16.322], [6.609, 0.542, 13.114], [10.007, 0.525, 12.722], [5.951, 5.591, 13.138], [6.329, 7.35, 16.071], [5.881, 3.636, 13.642], [6.731, -0.338, 14.94], [5.032, 0.39, 15.948], [10.41, -0.028, 14.579], [0.267, 2.299, 14.933], [9.933, 5.457, 15.056], [4.203, 6.538, 13.689], [4.51, 7.768, 16.377], [6.256, 3.775, 15.856]]}, "run_times": ["melt and quench of 2 cells with the learned potential PET-MAD, 64 runs (167 atoms): 3,161 to 8,061 s each on 4 vCPUs (AMD EPYC).", "r²SCAN relaxation, 128 runs (167 atoms): 102 to 1,540 s each on 16 vCPUs (AMD EPYC, Intel Xeon).", "HSE06 single point, 4 runs (167 atoms): 429 to 644 s each on 16 vCPUs (AMD EPYC)."]}